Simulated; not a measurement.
{"formula": "Li7Pb2", "space_group": "P-3m1", "property": "orbital make-up of the electronic states", "method": {"name": "r²SCAN, with Löwdin's projections of the states", "program": "our DFT code", "known_error": "In our tests on 61 crystals, our DFT code and VASP agreed within 0.05 eV on a centre and 1 point on a share nine times in ten, but another choice of orbitals often changes a share by 10 to 60% of itself, and typically moves a centre by 0.1 eV, or by 0.3 for an early metal's d and 0.7 for a metal's p."}, "notes": ["Our DFT code projects the states on free atoms' orbitals, made orthogonal by Löwdin's method, and our own script averages over energy, so counts and shares are approximate.", "A shell's centre is the mean energy of the middle 80% of its filled states, over all its element's atoms, and its marks are the means around their 10% and 90% points. Its count includes its share of the bonds, so a formally empty shell has one too.", "Energies are from the Fermi level, and states are counted down to −17 eV. A shell may have gaps between its marks, so its centre is a mean and needn't be a level. Weight in a distant band can pull a mark far out, and the centre too.", "Densities of states are of both spins, and are converged to about 5%, except beside narrow peaks and in dips. Those at the Fermi level are averaged over about 0.1 eV, so beside a steep edge they take in its tail.", "The rest of the states lies in shells that aren't named, such as most elements' outer s, or in no orbital, as between the atoms. Most metals' empty p shells aren't projected on, so their neighbours' counts and shares take in part of that weight.", "These states are calculated without spin–orbit coupling, which would split Pb 6p."], "caution": "The crystal's structure or ground state is in some doubt; see the notes after the results.", "values": {"filled_shells": {"Pb 6s": {"electrons_per_atom": 1.6, "centre_eV": -8.37, "lower_mark_eV": -8.7, "upper_mark_eV": -6.2}, "Pb 6p": {"electrons_per_atom": 4.1, "centre_eV": -1.46, "lower_mark_eV": -2.8, "upper_mark_eV": -0.4}}, "states_at_the_fermi_level_per_eV_per_atom": 0.22, "mean_states_per_eV_per_atom_in_ranges_from_the_fermi_level": {"−1.5 to 0 eV": 0.41, "−0.3 to 0 eV": 0.27, "0 to 0.3 eV": 0.18, "0 to 1.5 eV": 0.15}, "shares_at_the_fermi_level_percent": {"Pb 6p": 85, "Pb 6s": 1, "the rest": 14}, "states_at_the_fermi_level_per_eV_per_atom_of_its_element": {"Pb 6s": 0.011, "Pb 6p": 0.84}}, "structure": {"cell": {"a": 4.727, "c": 8.584}, "sites": [["Li", "1a", 0, 0, 0], ["Li", "2c", 0, 0, 0.3203], ["Li", "2d", "1/3", "2/3", 0.1032], ["Li", "2d", "1/3", "2/3", 0.4235], ["Pb", "2d", "1/3", "2/3", 0.7627]], "relaxed_in": "r²SCAN", "starting_structure": "a measured one from the Crystallography Open Database"}, "ground_state": {"method": "r²SCAN", "program": "our DFT code", "energy_above_hull_meV_per_atom": 0, "magnetic_order": "none"}, "notes_on_the_results": {"notes": ["Within 1.5 eV of the Fermi level the density of states, per eV and atom and averaged over about 0.1 eV, is highest (0.53) at −0.70 eV. It stays above half of that from −2.12 to −0.12 eV. Within 1.5 eV of the Fermi level it is lowest (0.11) at +0.70 eV.", "The remaining notes are on the crystal's structure and ground state.", "Learned potentials relaxed some other structures of this formula and put them higher, and DFT didn't calculate them, so one may still be lower."]}, "run_times": {"this_property": ["Our DFT code, r²SCAN single point with density of states (9 atoms, 324 k-points, 2,048-point k-mesh for the density of states): 11 s on 16 vCPUs (AMD EPYC)."]}}